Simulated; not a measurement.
{"formula": "Sr2CaTi3O9", "space_group": "Fmm2", "property": "orbital make-up of the electronic states", "method": {"name": "r²SCAN, with Löwdin's projections of the states", "program": "our DFT code", "known_error": "In our tests on 61 crystals, our DFT code and VASP agreed within 0.05 eV on a centre and 1 point on a share nine times in ten, but another choice of orbitals often changes a share by 10 to 60% of itself, and typically moves a centre by 0.1 eV, or by 0.3 for an early metal's d and 0.7 for a metal's p."}, "notes": ["Our DFT code projects the states on free atoms' orbitals, made orthogonal by Löwdin's method, and our own script averages over energy, so counts and shares are approximate.", "A shell's centre is the mean energy of the middle 80% of its filled states, over all its element's atoms, and its marks are the means around their 10% and 90% points. Its count includes its share of the bonds, so a formally empty shell has one too.", "What a shell has below the lowest energy that is counted, as in the 2s bands of N, O and F, is left out, so its count can be short.", "Energies are from the valence-band top, and states are counted down to −12 eV. A shell may have gaps between its marks, so its centre is a mean and needn't be a level. Weight in a distant band can pull a mark far out, and the centre too.", "The shares of the highest filled and the lowest empty state are means over any states that are degenerate with them. Those within 0.3 eV can differ, since a flatter band nearby can outweigh that state.", "The rest of the states lies in shells that aren't named, such as most elements' outer s, or in no orbital, as between the atoms. Most metals' empty p shells aren't projected on, so their neighbours' counts and shares take in part of that weight.", "The empty d shells of Sr and Ca are projected on for the shares, and not for the counts.", "The d shells of Sr and Ca are wide enough to take in part of the neighbours' states, so their weight in the filled states can be too high.", "The remaining notes are on the crystal's structure and ground state.", "The gap in r²SCAN is typically 20 to 30% too narrow, by our tests."], "structure": {"cell": {"a": 7.729, "b": 23.17, "c": 7.829}, "sites": [["Sr", "4a", 0, 0, -0.0012], ["Sr", "4a", 0, 0, 0.5], ["Sr", "8c", 0, 0.1676, 0.0068], ["Ca", "8c", 0, 0.1663, 0.5092], ["Ti", "8b", 0.25, 0.25, 0.2598], ["Ti", "16e", 0.2492, 0.0844, 0.7555], ["O", "8b", 0.25, 0.25, 0.0036], ["O", "8c", 0, 0.073, 0.7412], ["O", "8c", 0, 0.0967, 0.2682], ["O", "8c", 0, 0.236, 0.264], ["O", "8d", 0.2187, 0, 0.2501], ["O", "16e", 0.2087, 0.1672, 0.7435], ["O", "16e", 0.2388, 0.0844, 1.0005]], "relaxed_in": "r²SCAN", "starting_structure": "a calculated one from the Alexandria database"}, "values": {"filled_shells": {"Ti 3d": {"electrons_per_atom": 2.0, "centre_eV": -3.27, "lower_mark_eV": -4.2, "upper_mark_eV": -1.6}, "O 2p": {"electrons_per_atom": 5.1, "centre_eV": -2.19, "lower_mark_eV": -4.0, "upper_mark_eV": -0.5}}, "shares_within_0.3_eV_of_the_valence_band_top_percent": {"O 2p": 96, "Sr 4d": 2, "Ca 3d": 1, "the rest": 1}, "shares_within_0.3_eV_of_the_conduction_band_bottom_percent": {"Ti 3d": 94, "O 2p": 4, "Sr 4d": 1, "Ca 3d": 1}, "shares_of_the_highest_filled_state_percent": {"O 2p": 97, "Ca 3d": 1, "Sr 4d": 1, "the rest": 1}, "shares_of_the_lowest_empty_state_percent": {"Ti 3d": 94, "O 2p": 2, "Sr 4d": 2, "Ca 3d": 1}}, "ground_state": {"method": "r²SCAN", "program": "our DFT code", "energy_above_hull_meV_per_atom": 13, "magnetic_order": "none"}, "run_times": {"this_property": ["Our DFT code, r²SCAN single point with density of states, 2 runs (30 atoms, 5×5×5 k-mesh, 11×11×11 k-mesh for the density of states): 2.9 to 4.9 min each on 16 vCPUs.", "Of these, the runs added for the analysis of the shells (methods run: r²SCAN) used 79 vCPU-minutes.", "Of these, the runs added for the analysis of the band edges (methods run: r²SCAN) used 46 vCPU-minutes.", "A calculation may also rest on runs that weren't added for it."]}}